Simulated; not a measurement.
{"formula": "Sr2ScInTe5", "space_group": "Cmc2_1", "property": "spin–orbit splittings at the band edges", "method": {"name": "r²SCAN with spin–orbit coupling", "program": "dft", "known_error": "In our tests on 11 semiconductors with no atom heavier than tellurium, r²SCAN's split-off energies were typically 5% under the measured ones (in Carrier and Wei, arXiv:cond-mat/0403409), while its gaps are usually too narrow, and its spin splittings have had only one test against measurement (Sakano et al., arXiv:1205.3005)."}, "notes": ["The bands, and so the gap, were made self-consistent with spin–orbit coupling, with no atom moved.", "Coordinates of k are in the reciprocal axes of the conventional cell.", "The remaining notes are on the crystal's structure and ground state.", "Without spin–orbit coupling, a narrow gap in r²SCAN+rVV10 of a compound of Sb, Te, Hg or Tl can be too wide as well as too narrow.", "With spin–orbit coupling a gap in r²SCAN+rVV10 is usually too narrow, so it needn't be nearer the real one than the gap without."], "structure": {"cell": {"a": 4.373, "b": 19.558, "c": 13.85}, "sites": [["Sr", "4a", 0, 0.1176, 0], ["Sr", "4a", 0, 0.1326, 0.3646], ["Sc", "4a", 0, 0.2113, 0.6581], ["In", "4a", 0, 0.4434, 0.2416], ["Te", "4a", 0, 0.0531, 0.6191], ["Te", "4a", 0, 0.2879, 0.0173], ["Te", "4a", 0, 0.3057, 0.3093], ["Te", "4a", 0, 0.3569, 0.6787], ["Te", "4a", 0, 0.495, 0.9165]], "relaxed_in": "r²SCAN+rVV10", "starting_structure": "a calculated one from the Alexandria database"}, "values": {"r²SCAN_gap_without_the_coupling_eV": 1.17, "r²SCAN_gap_with_the_coupling_eV": 0.97, "valence_top_at": "Γ", "conduction_bottom_at": "zone-boundary point k = (0, 1, 0)", "valence_spin_splitting_meV": 0, "valence_spin_splitting_coefficient_α_eV_Å": 0.12, "conduction_spin_splitting_meV": 0, "conduction_spin_splitting_coefficient_α_eV_Å": 0.14}, "ground_state": {"method": "r²SCAN+rVV10", "program": "dft", "energy_above_hull_meV_per_atom": 27, "magnetic_order": "none"}, "notes_on_the_results": {"notes": ["Without the coupling, the valence edge at Γ has three levels within 104 meV. With it, the second pair of levels there lies 36 meV lower than the first, and the third 397 meV lower. The closest fit to one threefold level has a split-off energy of 371 meV. That doesn't count as a value, since without the coupling another level lies 366 meV lower, and the coupling here may be strong enough to mingle the two.", "Without the coupling, the conduction edge isn't a threefold level that lies clear of the other bands, so it gets no split-off energy.", "Spins at the valence edge: the band's two branches lie within 1 meV of each other. Near Γ they part by 2αk, with a linear coefficient α of 0.12 eV Å along [1 0 0], 0.09 along [0 1 0], and next to nothing at right angles to both. The spins keep mostly to one axis, along [0 1 0]. Their component along it makes up 100% of their squared length, with each direction of k weighted by its splitting squared. But the spin–orbit field that splits the branches keeps less to one axis than the spins do, since they follow it more fully along some axes than along others. The field's share, which is the largest α² over the sum of α² along α's three principal axes, is 62%, and counts as the overall share. Rashba's pattern makes up 45% of the spins' squared length, with the same weights.", "Spins at the conduction edge: the band's two branches lie within 1 meV of each other. Near the zone-boundary point k = (0, 1, 0) they part by 2αk, with a linear coefficient α of 0.14 eV Å along [1 0 0], 0.08 along [0 1 0], and next to nothing at right angles to both. The spins circle round the point at right angles to k, in Rashba's pattern. Their component along any one axis makes up at most 79% of their squared length, with each direction of k weighted by its splitting squared. Rashba's pattern makes up 91% of the spins' squared length, with the same weights."]}, "run_times": {"this_property": ["r²SCAN single point, 2 runs (18 atoms): 21 s (20 k-points) and 56 s (80 k-points) on 4 vCPUs (AMD EPYC).", "r²SCAN single point with band energies (18 atoms, 20 k-points, bands at 54 k-points): 27 s on 16 vCPUs (AMD EPYC).", "r²SCAN single point with band energies, 3 runs (18 atoms, 20 k-points, bands at 10 k-points): 33 to 36 s each on 4 vCPUs (AMD EPYC), summing to 1.7 min.", "r²SCAN+SOC single point with band energies (18 atoms, 20 k-points, with a search for the band edges over many further k-points): 3.2 min on 16 vCPUs (AMD EPYC).", "Together these used 70 vCPU-minutes."]}}